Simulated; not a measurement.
{"formula": "YNiRh2B", "space_group": "P4/mmm", "property": "plasma frequency and Fermi velocity", "method": {"name": "r²SCAN", "program": "The DFT code and BoltzTraP2 26.3.1", "known_error": "In our tests on 28 metals, its plasma frequencies missed the measured ones by 13% in the median and were mostly too high, most of all in the magnets Fe and FeSn, at 1.7 and 2.6 times the measured."}, "notes": ["BoltzTraP2 interpolated the bands from 666 irreducible k-points. The sums over the Fermi surface are at 300 K, without spin–orbit coupling. The plasma frequency is Drude's, unscreened. All electrons are taken to have one mean free path λ, which isn't calculated. Correlations that make electrons heavier are left out."], "values": {"plasma_frequency_eV": 1.97, "rms_fermi_velocity_1e5_m_per_s": 6.28, "resistivity_times_mean_free_path_1e-16_ohm_m2": 83.0, "lowest_plasma_frequency_eV": 1.49, "highest_plasma_frequency_eV": 2.18, "resistivity_times_mean_free_path_along_best_axis_1e-16_ohm_m2": 69.6, "resistivity_times_mean_free_path_along_worst_axis_1e-16_ohm_m2": 135}, "structure": {"cell": {"a": 4.18, "c": 3.974}, "sites": [["Y", "1a", 0, 0, 0], ["Ni", "1c", 0.5, 0.5, 0], ["Rh", "2e", 0, 0.5, 0.5], ["B", "1d", 0.5, 0.5, 0.5]], "relaxed_in": "r²SCAN", "starting_structure": "a calculated one from the Open Quantum Materials Database"}, "ground_state": {"method": "r²SCAN", "program": "dft", "energy_above_hull_meV_per_atom": 0, "magnetic_order": "none"}, "notes_on_the_results": {"notes": ["The plasma frequency is 2.18 eV in the ab plane and 1.49 along c, with a root mean square of 1.97. On their own k-mesh, these sums have 0.052 states per eV and atom at the Fermi level.", "The resistivity times λ is 69.6 × 10⁻¹⁶ Ω m² in the ab plane and 135 along c, with a harmonic mean of 83.0."]}, "run_times": {"this_property": ["r²SCAN single point with band energies, 4 runs (5 atoms, 640 k-points): from 11 s (bands at 270 k-points) to 18 s (bands at 320 k-points) on 4 vCPUs (AMD EPYC), summing to 58 s.", "r²SCAN single point with band energies (5 atoms, 640 k-points, bands at 666 k-points): 11 s on 16 vCPUs (AMD EPYC).", "BoltzTraP2, band interpolation and Boltzmann transport, 3 runs (5 atoms, 3 bands): from 6 s (112 irreducible k-points) to 8 s (666 irreducible k-points) on 4 vCPUs (AMD EPYC), summing to 20 s.", "Together these used 8.1 vCPU-minutes."]}}